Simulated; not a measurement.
{"material": "amorphous SiO₂/largely crystalline HfO₂ with an oxide layer of U", "family": "dipole layers between amorphous silica and largely crystalline hafnia", "design": {"dopant": "U", "codopant": null, "share": 50}, "added_cations_1e14_per_cm2": {"U": 7.26}, "method": "Learned potentials made this structure. NEP89 quenched the two films, and PET-MAD relaxed them, and then, with every mass set to 25 u, melted the middle of the stack at 5000 K, held it at 3200 K for 4.5 ps, cooled it to 1400 K in 9 ps and then to 100 K, and relaxed it. r²SCAN at 500 eV (PAW, Γ point, dipole correction) then relaxed it for up to 12 steps, towards 0.12 eV/Å. Atoms tagged 0 stayed where the potentials put them, and those tagged 2 moved as one body. The undoped stacks' and crystalline oxides' values were calculated beforehand in the DFT code, with the same PAW files. A threshold shift is the vacuum step of a blank, which is the same stack with a layer of HfO₂, less this stack's.", "check_against_measurements": "This method missed its check: for six elements, differences between mean shifts were 0.32 V off, where 0.25 was allowed and predicting no change gives 0.44. That supports a large change's direction, and not its size. The other quantities are unchecked. No measured shift was compared for U.", "limits": "There is no silicon channel, gate metal or fixed charge, and the layer was put at the interface by hand. The potentials have no explicit long-range electrostatics. PET-MAD's energies favour large dipoles more than r²SCAN's do, so it probably exaggerates differences between layers. The slab's free faces can set its gap. The melt's height is fixed by an assumed volume for each oxide, which the added thickness mostly repeats.", "note": "This is one small glass. Its step scatters from glass to glass by 0.6 to 1.2 V, depending on the layer, so only the mean of many is a prediction. A state's shares are as the DFT code divides it among the atoms, and another division would give other shares.", "zero_of_the_shifts": "The blank only adds HfO₂ to HfO₂, which should shift nothing, yet its vacuum step lies 0.26 ± 0.05 V from that of the stack with no layer, for an unknown cause. So the zero of these shifts is unsure by about that much, and those from the blank were mostly more negative than the measured ones.", "threshold_shift_of_all_cells_V": {"mean": -0.264, "standard_error": 0.067, "cells": 119, "mean_from_the_stack_with_no_layer": -0.005}, "r2SCAN": {"vacuum_step_hafnia_less_silica_eV": -2.078, "slab_gap_eV": 1.328, "highest_filled_state_shares": {"O": 0.82, "Si": 0.02, "Hf": 0.0, "U": 0.16}, "lowest_empty_state_shares": {"O": 0.12, "Si": 0.0, "Hf": 0.01, "U": 0.88}, "threshold_shift_V": 1.162, "largest_force_left_eV_per_angstrom": 0.269, "dopants": {"U": {"effective_coordination_number": 3.93, "oxygen_bond_angstrom": 1.975, "share_of_its_oxygens_on_Si": 0.12, "share_of_its_oxygens_on_Hf": 0.47}}, "Si_O_Si_bridges": 45, "oxygens_on_one_Si": 6, "O_O_bonds": 0}, "structure_from_the_learned_potentials": {"cell_angstrom": [10.5, 10.5, 31.0], "elements": "O O O O O O O O O O Si O O Si O Si O Si Si Si O O Si O Si Si O O O O O O O O O Si Si Si Si O O O O Si Si Si Si O O O O O O Si O Si Si Si O Si Si O O O Si O O O O O O O O O Hf O O Hf O O O O Hf Hf O Hf Hf O O O O O O O Hf Hf Hf O O O Hf O O O O Hf O O O O O Hf Hf O O O O Hf O O O Hf Hf O O Hf Hf O O O Hf O Hf O O Hf Hf O Hf O Hf O O O O U U O O O O O O O U O U U O O O O O O O O O O U O O O O U U O", "tags": "11111101011001100110110011000111111010000000110010101101010001010100000021221212222211112112111112211221111222121222221121212211222221111121221111111111111111111111111111111111", "positions_angstrom": [[9.36, 6.008, 17.992], [3.495, 6.807, 13.045], [2.9, 9.065, 15.334], [1.174, 0.66, 10.337], [10.097, 5.323, 11.108], [10.013, 8.987, 18.411], [4.453, 9.65, 6.918], [9.665, 4.54, 13.545], [8.537, 1.467, 6.469], [6.148, 6.525, 12.49], [4.639, 5.98, 12.218], [7.376, 3.233, 5.156], [0.946, 4.693, 7.158], [3.962, 2.93, 12.67], [7.578, 0.769, 12.508], [6.876, 3.673, 9.08], [5.668, 2.308, 6.681], [3.742, 3.897, 15.551], [1.518, 2.259, 10.597], [7.638, 4.477, 6.197], [7.639, 4.558, 10.175], [6.978, 2.11, 9.517], [7.037, 1.801, 5.941], [3.736, 7.984, 8.977], [2.298, 5.986, 13.785], [10.385, 10.321, 9.721], [4.227, 7.091, 6.57], [0.634, 2.072, 6.749], [2.06, 8.692, 7.051], [7.65, 8.72, 12.438], [5.158, 4.432, 16.166], [4.265, 6.078, 10.65], [7.414, 10.05, 17.488], [0.369, 2.929, 11.556], [5.315, 10.21, 13.549], [10.15, 5.696, 7.182], [6.993, 7.577, 11.562], [1.544, 3.213, 7.487], [5.978, 0.838, 9.328], [6.539, 0.26, 5.564], [0.088, 8.867, 8.884], [5.784, 6.479, 8.547], [7.687, 3.846, 7.695], [4.573, 2.698, 7.807], [5.954, 0.615, 12.355], [4.907, 7.181, 9.692], [0.469, 8.68, 7.302], [9.09, 5.178, 6.056], [5.87, 8.139, 10.538], [5.279, 3.87, 8.722], [5.731, 0.175, 10.78], [10.352, 9.984, 6.526], [2.89, 2.523, 11.484], [8.602, 10.027, 12.341], [9.738, 0.863, 8.656], [0.156, 4.377, 12.287], [5.798, 6.813, 6.939], [8.868, 5.64, 10.139], [4.536, 1.378, 8.763], [9.944, 0.983, 7.056], [3.575, 8.362, 7.388], [8.183, 6.99, 10.652], [6.461, 5.6, 6.11], [0.317, 3.732, 18.008], [6.073, 9.755, 6.781], [3.584, 2.862, 14.285], [9.519, 5.755, 8.675], [6.605, 8.215, 6.629], [3.15, 3.108, 7.146], [6.627, 10.364, 8.197], [1.504, 2.949, 9.075], [10.481, 7.232, 6.784], [4.636, 1.276, 24.026], [2.47, 5.56, 22.148], [1.134, 7.997, 25.416], [1.132, 9.251, 23.833], [10.074, 5.351, 22.13], [6.383, 5.412, 24.316], [6.925, 8.53, 15.021], [1.136, 6.525, 24.028], [6.382, 4.037, 25.786], [8.13, 9.253, 23.833], [9.884, 5.414, 24.316], [4.636, 2.745, 25.418], [1.066, 9.433, 20.822], [1.246, 3.772, 21.799], [8.14, 9.388, 21.695], [10.28, 2.793, 20.765], [8.134, 6.528, 24.026], [9.665, 0.209, 22.142], [4.621, 7.594, 16.384], [1.137, 3.999, 23.836], [9.61, 7.916, 22.22], [6.692, 7.812, 22.096], [2.697, 10.019, 19.849], [1.023, 7.604, 21.757], [10.169, 0.878, 20.265], [2.886, 1.598, 25.844], [2.884, 4.038, 25.794], [6.932, 7.17, 17.614], [10.248, 5.056, 19.479], [9.879, 1.599, 25.843], [2.886, 6.849, 25.844], [2.507, 2.336, 22.073], [6.297, 2.172, 20.894], [5.198, 5.989, 17.408], [1.784, 4.435, 19.956], [6.383, 9.289, 25.791], [8.134, 1.28, 24.017], [4.634, 6.527, 24.024], [3.388, 6.162, 18.219], [9.882, 0.163, 24.317], [6.395, 4.138, 20.547], [6.383, 6.846, 25.843], [9.884, 6.848, 25.842], [4.64, 9.252, 23.831], [4.631, 4.0, 23.835], [2.884, 0.163, 24.316], [1.469, 1.004, 19.251], [8.3, 4.934, 20.186], [1.133, 1.275, 24.033], [4.956, 8.746, 21.846], [4.636, 7.997, 25.416], [8.582, 3.544, 16.252], [2.884, 9.29, 25.785], [8.134, 2.747, 25.412], [4.35, 1.886, 21.645], [8.202, 0.121, 20.032], [8.134, 4.005, 23.83], [6.388, 1.596, 25.841], [8.133, 7.997, 25.417], [9.882, 4.04, 25.787], [6.386, 0.16, 24.315], [4.361, 3.883, 20.899], [6.326, 10.38, 22.196], [3.418, 5.618, 20.22], [8.245, 6.389, 21.664], [2.667, 8.902, 18.225], [1.134, 2.748, 25.42], [10.217, 1.342, 15.675], [2.885, 5.41, 24.321], [9.879, 9.29, 25.788], [8.868, 6.66, 15.53], [6.735, 2.138, 18.262], [9.576, 1.484, 18.205], [8.33, 1.592, 16.598], [6.186, 0.556, 19.161], [3.4, 7.705, 20.984], [4.162, 1.145, 19.731], [2.058, 0.798, 16.477], [5.288, 2.072, 12.453], [0.74, 3.902, 15.535], [5.46, 9.368, 19.855], [4.847, 0.114, 16.965], [2.356, 7.679, 16.569], [1.718, 0.664, 13.408], [5.664, 9.606, 15.642], [8.571, 8.008, 17.993], [1.179, 6.876, 14.519], [5.502, 5.517, 19.382], [3.042, 5.31, 15.085], [3.548, 10.38, 21.852], [0.653, 6.74, 20.079], [9.356, 10.02, 10.908], [2.986, 3.271, 16.844], [6.575, 5.239, 22.156], [0.321, 9.041, 15.961], [8.204, 7.809, 20.137], [0.92, 10.192, 14.656], [1.639, 4.921, 12.756], [9.664, 9.956, 13.535], [1.098, 6.428, 17.104], [7.002, 1.105, 15.348], [1.222, 2.229, 17.264], [9.978, 5.238, 15.574], [4.503, 4.443, 12.574]]}, "structure_after_r2SCAN": {"cell_angstrom": [10.5, 10.5, 31.0], "elements": "O O O O O O O O O O Si O O Si O Si O Si Si Si O O Si O Si Si O O O O O O O O O Si Si Si Si O O O O Si Si Si Si O O O O O O Si O Si Si Si O Si Si O O O Si O O O O O O O O O Hf O O Hf O O O O Hf Hf O Hf Hf O O O O O O O Hf Hf Hf O O O Hf O O O O Hf O O O O O Hf Hf O O O O Hf O O O Hf Hf O O Hf Hf O O O Hf O Hf O O Hf Hf O Hf O Hf O O O O U U O O O O O O O U O U U O O O O O O O O O O U O O O O U U O", "tags": "11111101011001100110110011000111111010000000110010101101010001010100000021221212222211112112111112211221111222121222221121212211222221111121221111111111111111111111111111111111", "positions_angstrom": [[9.345, 5.48, 17.951], [3.689, 6.589, 13.037], [3.037, 8.736, 15.353], [1.176, 0.589, 10.284], [10.06, 5.266, 11.084], [9.815, 8.427, 18.41], [4.453, 9.65, 6.918], [9.658, 4.37, 13.467], [8.537, 1.467, 6.469], [6.266, 6.243, 12.357], [4.738, 5.745, 12.122], [7.376, 3.233, 5.156], [0.946, 4.693, 7.158], [3.929, 2.731, 12.579], [7.552, 0.582, 12.572], [6.876, 3.673, 9.08], [5.668, 2.308, 6.681], [3.448, 3.635, 15.4], [1.516, 2.172, 10.529], [7.638, 4.477, 6.197], [7.62, 4.559, 10.181], [6.969, 2.112, 9.541], [7.037, 1.801, 5.941], [3.736, 7.984, 8.977], [2.31, 5.952, 13.61], [10.357, 10.292, 9.711], [4.227, 7.091, 6.57], [0.634, 2.072, 6.749], [2.06, 8.692, 7.051], [7.646, 8.56, 12.453], [4.923, 4.038, 15.964], [4.257, 5.956, 10.594], [7.235, 9.418, 17.224], [0.387, 2.832, 11.515], [5.257, 9.908, 13.45], [10.15, 5.696, 7.182], [6.995, 7.452, 11.528], [1.544, 3.213, 7.487], [5.978, 0.838, 9.328], [6.539, 0.26, 5.564], [0.088, 8.867, 8.884], [5.784, 6.479, 8.547], [7.687, 3.846, 7.695], [4.573, 2.698, 7.807], [5.936, 0.408, 12.347], [4.87, 7.128, 9.69], [0.469, 8.68, 7.302], [9.09, 5.178, 6.056], [5.8, 8.051, 10.617], [5.279, 3.87, 8.722], [5.757, 0.103, 10.747], [10.352, 9.984, 6.526], [2.912, 2.357, 11.371], [8.599, 9.864, 12.352], [9.738, 0.863, 8.656], [0.152, 4.286, 12.196], [5.798, 6.813, 6.939], [8.852, 5.625, 10.111], [4.536, 1.378, 8.763], [9.944, 0.983, 7.056], [3.575, 8.362, 7.388], [8.198, 7.008, 10.559], [6.461, 5.6, 6.11], [-0.144, 3.107, 17.732], [6.073, 9.755, 6.781], [3.311, 2.677, 14.104], [9.519, 5.755, 8.675], [6.605, 8.215, 6.629], [3.15, 3.108, 7.146], [6.627, 10.364, 8.197], [1.504, 2.949, 9.075], [10.481, 7.232, 6.784], [4.474, 0.044, 23.713], [2.399, 4.171, 21.92], [0.972, 6.765, 25.103], [0.97, 8.019, 23.52], [9.849, 4.164, 21.711], [6.221, 4.181, 24.003], [6.476, 7.948, 14.819], [0.974, 5.294, 23.715], [6.22, 2.806, 25.473], [7.968, 8.021, 23.52], [9.722, 4.182, 24.003], [4.474, 1.514, 25.105], [0.931, 8.682, 20.585], [0.999, 2.598, 21.479], [7.935, 8.285, 21.412], [9.987, 1.604, 20.627], [7.972, 5.297, 23.713], [9.458, -0.962, 21.848], [4.499, 7.129, 16.476], [0.975, 2.768, 23.523], [9.486, 6.778, 21.873], [6.468, 6.692, 21.746], [2.538, 9.513, 19.674], [0.926, 6.936, 21.499], [9.932, -0.216, 19.959], [2.724, 0.366, 25.53], [2.722, 2.807, 25.481], [6.829, 6.451, 17.477], [10.114, 4.284, 19.348], [9.717, 0.367, 25.53], [2.724, 5.618, 25.531], [2.288, 1.152, 21.658], [6.16, 1.173, 20.816], [5.049, 5.396, 17.375], [1.533, 3.31, 19.626], [6.221, 8.057, 25.478], [7.972, 0.049, 23.704], [4.472, 5.296, 23.711], [3.165, 5.544, 18.049], [9.72, -1.069, 24.004], [6.231, 3.083, 20.097], [6.221, 5.615, 25.53], [9.722, 5.617, 25.529], [4.478, 8.02, 23.518], [4.469, 2.769, 23.522], [2.722, -1.068, 24.003], [1.215, 0.278, 18.936], [8.072, 4.028, 19.789], [0.971, 0.044, 23.72], [4.757, 7.712, 21.484], [4.474, 6.765, 25.103], [8.297, 2.981, 16.056], [2.722, 8.058, 25.472], [7.972, 1.515, 25.099], [4.227, 1.122, 21.642], [7.897, -0.891, 19.785], [7.972, 2.773, 23.517], [6.226, 0.364, 25.528], [7.971, 6.766, 25.104], [9.72, 2.809, 25.474], [6.224, -1.071, 24.002], [4.23, 2.889, 20.62], [6.182, 9.259, 21.928], [3.086, 4.636, 20.039], [8.005, 5.288, 21.397], [2.54, 8.252, 18.211], [0.972, 1.517, 25.107], [10.197, 0.819, 15.682], [2.723, 4.179, 24.008], [9.717, 8.058, 25.475], [8.756, 6.158, 15.568], [6.556, 1.545, 18.303], [9.263, 0.774, 18.067], [8.145, 0.991, 16.495], [5.978, -0.225, 19.029], [3.168, 6.553, 21.028], [4.059, 0.413, 19.626], [2.133, 0.471, 16.257], [5.242, 1.835, 12.563], [0.545, 3.307, 15.345], [5.191, 8.504, 19.547], [4.746, -0.359, 17.025], [2.354, 7.114, 16.53], [1.816, -0.09, 13.232], [5.351, 9.147, 15.494], [8.436, 7.368, 17.818], [1.365, 7.096, 14.21], [5.22, 4.647, 19.226], [2.783, 5.109, 14.985], [3.417, 9.358, 21.638], [0.891, 5.74, 19.935], [9.35, 9.983, 10.924], [2.698, 2.994, 16.691], [6.45, 4.045, 21.846], [0.437, 8.629, 16.066], [8.065, 6.855, 19.861], [1.016, 9.543, 14.556], [1.616, 4.894, 12.619], [9.649, 9.694, 13.552], [0.881, 5.936, 16.681], [6.793, 0.677, 15.282], [1.066, 1.71, 17.072], [9.741, 4.604, 15.581], [4.547, 4.212, 12.468]]}, "run_times": ["melt and quench of 2 cells with the learned potential PET-MAD, 64 runs (176 atoms): 2,322 to 5,152 s each on 4 vCPUs (AMD EPYC, Intel Xeon).", "r²SCAN relaxation, 127 runs (176 atoms): 468 to 9,899 s each on 16 vCPUs (AMD EPYC, Intel Xeon).", "HSE06 single point, 4 runs (176 atoms): 691 to 1,403 s each on 16 vCPUs (AMD EPYC, Intel Xeon)."]}